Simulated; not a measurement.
{"formula": "Sr2RuCuN", "space_group": "P4/mmm", "property": "relaxed structure and formation energy", "method": {"name": "r²SCAN", "program": "dft", "known_error": "On compounds other than oxides and halides in our tests, it missed measured formation enthalpies by 0.06 eV per atom and volumes by 1.6% on average. Its competing phases and elements may have used any of our builds. Put on one zero, their energies agreed within 0.13 meV per atom in nine of ten, but about one magnetic run in fifty ended in another state."}, "notes": ["A learned potential took the relaxation's first steps, and DFT finished it. No distortion of lower symmetry was looked for, except any that an order of spins or orbitals brings, so the crystal may be unstable against one.", "The hull is built from a list of measured and predicted phases of these elements, in the same method. Most of those were relaxed by a learned potential and then loosely by DFT, which in a few left the potential's cell as it was.", "In our tests the cohesive energies of 22 transition metals missed by 0.4 eV per atom on average, and a compound carries its elements' errors in proportion.", "The states at the Fermi level are averaged over about 0.1 eV.", "The formation energy is relative to fcc Sr (ferromagnetic in r²SCAN, unlike the real metal; the moments lower that metal by about 8 meV per Sr atom), hcp Ru, fcc Cu and N₂ molecules.", "Our list of phases has no other structure of this formula, so none was compared."], "caution": "Some of these results are doubtful; see the notes after them.", "structure": {"cell": {"a": 5.358, "c": 3.773}, "sites": [["Sr", "2e", 0, 0.5, 0.5], ["Ru", "1a", 0, 0, 0], ["Cu", "1c", 0.5, 0.5, 0], ["N", "1b", 0, 0, 0.5]], "relaxed_in": "r²SCAN", "before_relaxation": {"source": "a calculated one from the Alexandria database", "space_group": "P4/mmm", "cell": {"a": 5.394, "c": 3.797}, "sites": [["Sr", "2e", 0, 0.5, 0.5], ["Ru", "1a", 0, 0, 0], ["Cu", "1c", 0.5, 0.5, 0], ["N", "1b", 0, 0, 0.5]]}}, "values": {"formation_energy_eV_per_atom": -0.284, "energy_above_hull_meV_per_atom": 127, "cohesive_energy_eV_per_atom": 4.0, "band_gap_eV": 0.0, "states_at_fermi_level_per_eV_per_atom": 0.36, "unenhanced_sommerfeld_coefficient_mJ_per_K2_per_mol_of_atoms": 0.84, "density_g_per_cm3": 5.42, "volume_Å3_per_atom": 21.67, "magnetic_order": "none", "list_of_orders": [{"order": "parallel spins", "energy_meV_per_magnetic_atom": -1.8}, {"order": "no moments", "energy_meV_per_magnetic_atom": 0}], "dimensions_of_bonding": 3, "is_polar": false, "nearest_neighbours_Å": {"Ru–N": 1.89, "Sr–N": 2.68, "Sr–Cu": 3.28}, "neighbours": {"Sr": "2 N at 2.68 Å (180° apart), 4 Ru at 3.28 Å and 4 Cu at 3.28 Å", "Ru": "2 N at 1.89 Å (180° apart) and 8 Sr at 3.28 Å", "Cu": "8 Sr at 3.28 Å [cube]", "N": "2 Ru at 1.89 Å (180° apart) and 4 Sr at 2.68 Å [NRu₂Sr₄ octahedron]"}, "shortest_distances_of_other_pairs_Å": {"Sr–Sr": 3.77, "Ru–Ru": 3.77, "Cu–Cu": 3.77, "Ru–Cu": 3.79}, "lowest_mixture_of_other_formulas": [{"formula": "Sr2N", "space_group": "R-3m", "share_of_atoms": 0.554, "formation_energy_eV_per_atom": -0.683, "structure_is_from": "the Materials Project"}, {"formula": "SrCu13", "space_group": "Fm-3c", "share_of_atoms": 0.215, "formation_energy_eV_per_atom": -0.031, "structure_is_by_analogy": true}, {"formula": "Ru", "share_of_atoms": 0.195}, {"formula": "Sr3RuN3", "space_group": "P6_3/m", "share_of_atoms": 0.036, "formation_energy_eV_per_atom": -0.717, "structure_is_from": "the Materials Project"}], "energy_above_that_mixture_meV_per_atom": 127}, "notes_on_the_results": {"notes": ["This is the lowest state found from seven collinear starts. The list's distances and energies, per Ru, are from rougher runs with fewer k-points, on the structure relaxed from parallel spins. The differences below zero are too small for those runs to tell, and the lowest had no final run."]}, "run_times": {"relaxation_and_ground_state": ["The learned potential PET-MAD, first guess at the structure, which DFT may not use (5 atoms): 16 s on 4 vCPUs (AMD EPYC).", "r²SCAN single point, 12 runs: from 6 s (5 atoms, 72 k-points, spin-polarised) to 48 s (10 atoms, 160 k-points, spin-polarised, light settings) on 4 vCPUs (Intel Xeon), summing to 4.0 min.", "r²SCAN relaxation, 2 runs (5 atoms): 12 s (350 k-points, 5 steps) and 14 s (784 k-points, 3 steps) on 4 vCPUs (Intel Xeon).", "r²SCAN single point with band energies (5 atoms, 432 k-points, bands at 184 k-points): 24 s on 4 vCPUs (Intel Xeon).", "Together these used 21 vCPU-minutes."]}}